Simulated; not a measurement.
{"material": "amorphous SiO₂/largely crystalline HfO₂ with an oxide layer of 75% U and 25% Te", "family": "dipole layers between amorphous silica and largely crystalline hafnia", "design": {"dopant": "Te", "codopant": "U", "share": 75}, "added_cations_1e14_per_cm2": {"Te": 1.81, "U": 5.44}, "method": "Learned potentials made this structure. NEP89 quenched the two films, and PET-MAD relaxed them, and then, with every mass set to 25 u, melted the middle of the stack at 5000 K, held it at 3200 K for 4.5 ps, cooled it to 1400 K in 9 ps and then to 100 K, and relaxed it. r²SCAN at 500 eV (PAW, Γ point, dipole correction) then relaxed it for up to 12 steps, towards 0.12 eV/Å. Atoms tagged 0 stayed where the potentials put them, and those tagged 2 moved as one body. The undoped stacks' and crystalline oxides' values were calculated beforehand in the DFT code, with the same PAW files. A threshold shift is the vacuum step of a blank, which is the same stack with a layer of HfO₂, less this stack's.", "check_against_measurements": "This method missed its check: for six elements, differences between mean shifts were 0.32 V off, where 0.25 was allowed and predicting no change gives 0.44. That supports a large change's direction, and not its size. The other quantities are unchecked. No measured shift was compared for Te. No measured shift was compared for U.", "limits": "There is no silicon channel, gate metal or fixed charge, and the layer was put at the interface by hand. The potentials have no explicit long-range electrostatics. PET-MAD's energies favour large dipoles more than r²SCAN's do, so it probably exaggerates differences between layers. The slab's free faces can set its gap. The melt's height is fixed by an assumed volume for each oxide, which the added thickness mostly repeats.", "note": "This is one small glass. Its step scatters from glass to glass by 0.6 to 1.2 V, depending on the layer, so only the mean of many is a prediction. A state's shares are as the DFT code divides it among the atoms, and another division would give other shares.", "zero_of_the_shifts": "The blank only adds HfO₂ to HfO₂, which should shift nothing, yet its vacuum step lies 0.26 ± 0.05 V from that of the stack with no layer, for an unknown cause. So the zero of these shifts is unsure by about that much, and those from the blank were mostly more negative than the measured ones.", "threshold_shift_of_all_cells_V": {"mean": -0.305, "standard_error": 0.071, "cells": 121, "mean_from_the_stack_with_no_layer": -0.029}, "r2SCAN": {"vacuum_step_hafnia_less_silica_eV": -1.287, "slab_gap_eV": 1.171, "highest_filled_state_shares": {"O": 0.95, "Si": 0.0, "Hf": 0.05, "Te": 0.0, "U": 0.0}, "lowest_empty_state_shares": {"O": 0.09, "Si": 0.0, "Hf": 0.0, "Te": 0.0, "U": 0.9}, "threshold_shift_V": -0.338, "largest_force_left_eV_per_angstrom": 0.499, "dopants": {"Te": {"effective_coordination_number": 3.07, "oxygen_bond_angstrom": 1.904, "share_of_its_oxygens_on_Si": 0.17, "share_of_its_oxygens_on_Hf": 0.67}, "U": {"effective_coordination_number": 4.37, "oxygen_bond_angstrom": 1.997, "share_of_its_oxygens_on_Si": 0.11, "share_of_its_oxygens_on_Hf": 0.79}}, "Si_O_Si_bridges": 42, "oxygens_on_one_Si": 12, "O_O_bonds": 0}, "structure_from_the_learned_potentials": {"cell_angstrom": [10.5, 10.5, 31.0], "elements": "O Si O O O O O O O O O O O Si Si Si O O Si Si O O O O Si Si O Si Si O Si O Si O O O O Si O Si Si O O O Si O O O O O Si O O O O O O O Si O Si O Si O O Si Si Si Si O O O O Hf O O O Hf O O O Hf O O Hf O O Hf Hf O O Hf O O O O Hf O O O O Hf Hf O Hf O Hf Hf O Hf O O O Hf O O Hf O O Hf O O O Hf Hf O Hf O O O O Hf Hf O O Hf O O O O O Hf O O O O Te U O O O O U O O O O Te O U O O O U O O O O O O U O O U", "tags": "100110001110111100110010000011100110110001111101011010011110000111001100121121222111221122211111122121222221211212221121221121112212211221112221111111111111111111111111111111", "positions_angstrom": [[7.977, 8.868, 12.592], [8.002, 7.991, 6.275], [7.133, 3.147, 7.646], [7.894, 6.549, 9.713], [2.487, 7.562, 14.36], [8.863, 3.274, 5.738], [6.727, 7.056, 5.888], [1.797, 2.548, 8.725], [3.62, 2.89, 15.186], [5.4, 5.788, 13.144], [6.67, 5.48, 15.488], [3.029, 1.208, 6.811], [10.073, 7.354, 12.225], [7.318, 9.272, 14.012], [9.341, 3.672, 11.481], [1.97, 6.042, 14.556], [7.755, 9.486, 5.613], [6.931, 1.698, 5.389], [4.028, 5.066, 12.502], [4.95, 10.418, 12.601], [6.109, 5.636, 8.021], [7.339, 0.576, 7.749], [10.377, 3.666, 10.234], [2.779, 5.827, 8.627], [5.842, 5.8, 6.434], [6.678, 1.872, 8.516], [9.803, 2.257, 8.194], [6.895, 0.259, 6.191], [4.55, 8.981, 9.736], [0.39, 6.111, 14.318], [9.764, 6.059, 13.145], [10.271, 7.116, 8.406], [10.006, 3.238, 6.875], [4.719, 9.882, 11.079], [5.696, 9.341, 13.612], [5.298, 10.439, 6.193], [5.116, 5.888, 10.216], [6.805, 5.253, 13.87], [10.113, 4.796, 7.321], [2.876, 5.554, 7.027], [8.895, 7.682, 9.064], [6.905, 1.947, 10.069], [7.854, 4.143, 11.196], [3.571, 0.16, 13.458], [9.394, 8.766, 11.827], [9.283, 2.134, 12.105], [8.03, 8.326, 7.86], [4.515, 3.659, 11.905], [1.516, 6.285, 6.442], [5.875, 3.23, 16.556], [0.058, 1.105, 12.053], [4.183, 9.732, 8.359], [1.946, 10.057, 15.42], [0.881, 2.665, 6.226], [4.234, 6.1, 6.303], [9.236, 8.767, 10.212], [10.492, 10.062, 21.473], [3.37, 7.917, 10.022], [3.52, 6.31, 10.001], [3.01, 3.944, 6.833], [10.464, 6.344, 6.982], [6.355, 4.455, 5.619], [4.367, 0.51, 7.396], [10.113, 4.642, 12.498], [0.534, 1.151, 10.484], [6.313, 6.558, 9.342], [2.219, 2.569, 7.145], [7.271, 3.165, 6.033], [0.365, 2.366, 9.428], [5.893, 8.136, 9.383], [9.401, 7.14, 5.976], [5.075, 1.674, 8.299], [0.7, 3.77, 18.194], [8.975, 10.049, 25.183], [7.907, 6.338, 17.749], [1.315, 1.654, 19.63], [5.475, 8.586, 23.79], [6.883, 2.994, 20.373], [1.975, 0.809, 23.603], [1.976, 3.334, 23.791], [7.226, 0.843, 25.559], [6.559, 7.317, 16.686], [6.878, 0.784, 17.106], [5.027, 4.075, 20.737], [7.224, 7.467, 24.079], [3.724, 6.094, 25.551], [3.378, 3.878, 18.088], [1.769, 5.87, 21.555], [1.976, 10.051, 25.184], [3.726, 8.902, 25.611], [8.973, 0.803, 23.6], [5.278, 0.131, 18.107], [8.264, 10.447, 19.594], [9.96, 5.324, 19.57], [7.526, 9.752, 21.836], [7.289, 2.007, 22.008], [6.343, 2.906, 11.743], [3.726, 0.843, 25.554], [1.976, 8.584, 23.792], [4.874, 7.645, 15.5], [5.476, 6.06, 23.598], [1.664, 0.56, 21.551], [3.725, 2.218, 24.084], [8.975, 3.329, 23.795], [5.475, 4.803, 25.18], [7.222, 3.653, 25.609], [3.724, 7.47, 24.081], [2.379, 1.416, 14.628], [7.224, 8.901, 25.606], [5.696, 5.825, 21.522], [0.048, 4.702, 21.874], [0.226, 3.65, 25.609], [3.714, 6.94, 21.854], [5.476, 10.052, 25.183], [8.977, 8.58, 23.791], [0.222, 6.091, 25.559], [8.908, 0.744, 21.415], [7.076, 3.983, 18.553], [8.979, 6.053, 23.599], [9.093, 6.152, 21.396], [1.97, 6.058, 23.601], [3.726, 3.653, 25.609], [8.861, 7.656, 20.002], [0.152, 3.417, 20.316], [0.225, 7.464, 24.085], [5.516, 7.028, 19.918], [3.66, 2.789, 19.889], [2.482, 9.53, 20.465], [0.226, 8.9, 25.611], [7.225, 6.094, 25.551], [3.405, 1.102, 18.409], [1.975, 4.802, 25.183], [7.224, 2.216, 24.085], [2.276, 5.481, 16.071], [10.264, 10.038, 12.321], [0.226, 2.215, 24.083], [5.475, 3.336, 23.789], [7.462, 4.809, 21.207], [7.227, 7.175, 21.953], [0.22, 2.058, 21.939], [5.478, 0.81, 23.602], [8.975, 4.801, 25.183], [0.223, 0.841, 25.555], [3.322, 1.87, 21.641], [5.204, 9.662, 20.065], [2.251, 6.684, 19.688], [6.915, 1.624, 15.424], [4.317, 4.41, 16.367], [5.89, 1.193, 12.602], [2.963, 5.028, 13.752], [3.722, 8.919, 17.924], [0.309, 7.208, 21.946], [0.975, 5.587, 17.948], [2.146, 4.157, 20.505], [9.796, 5.1, 16.389], [5.502, 1.827, 19.403], [7.498, 8.221, 15.208], [1.615, 0.644, 17.968], [8.18, 6.053, 13.508], [7.282, 8.802, 20.14], [8.445, 2.657, 15.974], [4.515, 0.096, 16.116], [1.121, 1.641, 13.161], [8.208, 4.43, 17.133], [4.942, 5.949, 17.375], [1.452, 1.803, 16.52], [6.868, 3.664, 13.61], [3.0, 5.756, 11.418], [7.95, 0.183, 14.531], [8.886, 2.486, 20.021], [3.737, 8.151, 19.84], [0.966, 7.317, 17.513], [6.479, 8.832, 18.006], [3.574, 8.988, 15.361]]}, "structure_after_r2SCAN": {"cell_angstrom": [10.5, 10.5, 31.0], "elements": "O Si O O O O O O O O O O O Si Si Si O O Si Si O O O O Si Si O Si Si O Si O Si O O O O Si O Si Si O O O Si O O O O O Si O O O O O O O Si O Si O Si O O Si Si Si Si O O O O Hf O O O Hf O O O Hf O O Hf O O Hf Hf O O Hf O O O O Hf O O O O Hf Hf O Hf O Hf Hf O Hf O O O Hf O O Hf O O Hf O O O Hf Hf O Hf O O O O Hf Hf O O Hf O O O O O Hf O O O O Te U O O O O U O O O O Te O U O O O U O O O O O O U O O U", "tags": "100110001110111100110010000011100110110001111101011010011110000111001100121121222111221122211111122121222221211212221121221121112212211221112221111111111111111111111111111111", "positions_angstrom": [[7.719, 8.722, 12.473], [8.002, 7.991, 6.275], [7.133, 3.147, 7.646], [7.877, 6.56, 9.714], [2.289, 7.525, 14.44], [8.863, 3.274, 5.738], [6.727, 7.056, 5.888], [1.797, 2.548, 8.725], [3.566, 2.788, 15.268], [5.367, 5.781, 12.988], [6.33, 5.35, 15.384], [3.029, 1.208, 6.811], [9.976, 7.5, 12.532], [7.06, 9.051, 13.909], [9.229, 3.788, 11.392], [1.897, 5.962, 14.664], [7.755, 9.486, 5.613], [6.931, 1.698, 5.389], [3.962, 5.024, 12.497], [4.779, 10.397, 12.602], [6.109, 5.636, 8.021], [7.339, 0.576, 7.749], [10.277, 3.71, 10.163], [2.779, 5.827, 8.627], [5.842, 5.8, 6.434], [6.678, 1.872, 8.516], [9.803, 2.257, 8.194], [6.895, 0.259, 6.191], [4.492, 8.97, 9.74], [0.314, 5.9, 14.407], [9.7, 6.07, 13.23], [10.271, 7.116, 8.406], [10.006, 3.238, 6.875], [4.545, 9.897, 11.079], [5.436, 9.2, 13.565], [5.298, 10.439, 6.193], [5.081, 5.862, 10.204], [6.676, 5.186, 13.787], [10.113, 4.796, 7.321], [2.876, 5.554, 7.027], [8.895, 7.682, 9.064], [6.906, 1.936, 10.074], [7.705, 4.21, 11.192], [3.448, 0.208, 13.517], [9.231, 8.782, 11.878], [9.169, 2.285, 12.103], [8.03, 8.326, 7.86], [4.429, 3.588, 11.944], [1.516, 6.285, 6.442], [5.965, 3.148, 16.641], [-0.12, 1.186, 12.084], [4.183, 9.732, 8.359], [1.967, 10.036, 15.555], [0.881, 2.665, 6.226], [4.234, 6.1, 6.303], [9.255, 8.705, 10.264], [10.473, 9.726, 21.445], [3.324, 7.893, 10.031], [3.495, 6.288, 10.009], [3.01, 3.944, 6.833], [10.464, 6.344, 6.982], [6.355, 4.455, 5.619], [4.367, 0.51, 7.396], [10.045, 4.83, 12.304], [0.474, 1.233, 10.558], [6.29, 6.552, 9.352], [2.219, 2.569, 7.145], [7.271, 3.165, 6.033], [0.351, 2.396, 9.431], [5.854, 8.13, 9.439], [9.401, 7.14, 5.976], [5.075, 1.674, 8.299], [0.976, 3.774, 18.369], [8.934, 9.69, 25.218], [7.918, 5.993, 17.411], [1.384, 1.401, 19.652], [5.434, 8.226, 23.824], [6.985, 2.717, 20.316], [1.934, 0.449, 23.638], [1.934, 2.974, 23.826], [7.184, 0.483, 25.594], [6.469, 7.124, 16.688], [6.884, 0.581, 17.108], [5.072, 3.742, 20.726], [7.183, 7.108, 24.114], [3.682, 5.734, 25.585], [3.596, 3.534, 18.096], [1.741, 5.571, 21.582], [1.934, 9.691, 25.219], [3.685, 8.542, 25.645], [8.932, 0.444, 23.635], [5.314, -0.11, 18.162], [8.169, 10.102, 19.673], [9.892, 5.02, 19.697], [7.465, 9.456, 21.927], [7.279, 1.721, 21.994], [6.274, 2.848, 11.746], [3.684, 0.484, 25.589], [1.934, 8.224, 23.827], [4.686, 7.368, 15.549], [5.434, 5.7, 23.633], [1.644, 0.214, 21.593], [3.684, 1.859, 24.118], [8.934, 2.969, 23.829], [5.434, 4.443, 25.214], [7.181, 3.294, 25.644], [3.682, 7.11, 24.116], [2.213, 1.382, 14.69], [7.183, 8.542, 25.641], [5.65, 5.478, 21.56], [0.041, 4.369, 21.928], [0.185, 3.291, 25.644], [3.651, 6.614, 21.824], [5.435, 9.692, 25.218], [8.935, 8.221, 23.826], [0.181, 5.732, 25.594], [8.912, 0.452, 21.477], [7.611, 3.582, 18.548], [8.937, 5.693, 23.633], [9.052, 5.822, 21.453], [1.928, 5.698, 23.635], [3.684, 3.293, 25.644], [8.73, 7.298, 19.995], [0.191, 3.139, 20.352], [0.183, 7.104, 24.119], [5.461, 6.707, 19.958], [3.68, 2.463, 19.987], [2.454, 9.168, 20.456], [0.184, 8.54, 25.646], [7.183, 5.735, 25.586], [3.408, 0.809, 18.348], [1.933, 4.442, 25.217], [7.183, 1.856, 24.12], [2.194, 5.473, 16.2], [9.923, 10.161, 12.35], [0.184, 1.856, 24.118], [5.434, 2.976, 23.824], [7.43, 4.496, 21.252], [7.168, 6.861, 21.986], [0.248, 1.714, 21.978], [5.436, 0.45, 23.637], [8.934, 4.441, 25.218], [0.182, 0.481, 25.59], [3.353, 1.45, 21.661], [5.074, 9.312, 20.064], [2.119, 6.402, 19.616], [6.726, 1.294, 15.385], [4.228, 4.296, 16.428], [5.814, 1.104, 12.599], [2.977, 5.037, 13.836], [3.585, 8.602, 17.828], [0.254, 6.885, 21.978], [0.588, 5.527, 17.96], [2.236, 3.813, 20.699], [9.818, 4.436, 16.455], [5.544, 1.522, 19.423], [7.235, 8.017, 15.11], [1.593, 0.448, 17.961], [8.136, 5.912, 13.668], [7.211, 8.484, 20.276], [8.332, 2.282, 15.645], [4.664, -0.212, 16.135], [0.931, 1.621, 13.256], [7.925, 4.066, 16.69], [4.934, 5.741, 17.494], [1.387, 1.732, 16.624], [6.767, 3.592, 13.601], [2.946, 5.716, 11.42], [7.718, -0.064, 14.454], [8.997, 2.092, 20.111], [3.671, 7.798, 19.766], [0.304, 7.214, 17.452], [6.427, 8.563, 18.055], [3.526, 8.836, 15.412]]}, "run_times": ["melt and quench of 2 cells with the learned potential PET-MAD, 64 runs (174 atoms): 2,227 to 6,177 s each on 4 vCPUs (AMD EPYC, Intel Xeon).", "r²SCAN relaxation, 127 runs (174 atoms): 573 to 6,241 s each on 16 vCPUs (AMD EPYC, Intel Xeon).", "HSE06 single point, 4 runs (174 atoms): 844 to 1,177 s each on 16 vCPUs (AMD EPYC)."]}